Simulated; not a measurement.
{"formula": "C17H13NO2", "space_group": "P2_1", "property": "effective masses", "method": {"name": "r²SCAN+rVV10 without spin–orbit coupling or phonons, as the bare bands' conductivity masses, averaged over each edge's carriers at 300 K", "program": "The DFT code and BoltzTraP2 26.3.1"}, "notes": ["A carrier's mass is the harmonic mean over directions.", "The distance to the next band is the least at one k-point, among the states within 0.1 eV of the edge.", "A density-of-states mass gives the effective density of states at 300 K, and can lie under the conductivity mass where a band isn't parabolic.", "Values are capped at 50 mₑ. A heavier mass is only rough, and the interpolation's noise can make it far too light.", "Coordinates of k are in the reciprocal axes of the conventional cell.", "The remaining notes are on the crystal's structure and ground state.", "In a crystal of molecules, the gap in r²SCAN+rVV10 was typically 35 to 45% narrower than by G₀W₀ in our tests."], "caution": "Some of these results are doubtful; see the notes after them.", "values": {"electron_mass_mₑ": 2.9, "electron_masses_by_direction_mₑ": {"at 3° from a": 1.8, "along b": 2.6, "at 3° from the normal to the ab plane": 12}, "electron_density_of_states_mass_mₑ": 2.9, "effective_density_of_conduction_states_at_300_K_per_cm3": 1.3e+20, "conduction_bottom_at": "Γ", "distance_to_the_next_conduction_band_eV": 0.0, "hole_mass_mₑ": 38, "hole_masses_by_direction_mₑ": {"at 2° from a": 19, "along b": 48, "at 2° from the normal to the ab plane": "over 50"}, "hole_density_of_states_mass_mₑ": 18, "effective_density_of_valence_states_at_300_K_per_cm3": 1.9e+21, "valence_top_at": "zone-boundary point k = (0, 0, 0.5)", "distance_to_the_next_valence_band_eV": 0.0}, "structure": {"cell": {"a": 5.09, "b": 13.857, "c": 8.37, "beta": 101.45}, "sites": [["C", "2a", -0.0072, 0, 0.3035], ["C", "2a", -0.0666, 0.0559, 0.7521], ["C", "2a", 0.0611, 0.3389, 0.9264], ["C", "2a", 0.115, 0.6615, 0.6502], ["C", "2a", 0.1581, 0.8421, 0.2188], ["C", "2a", 0.1779, 0.9172, 0.3336], ["C", "2a", 0.2347, 0.4935, 0.8337], ["C", "2a", 0.2634, 0.4167, 0.9455], ["C", "2a", 0.3495, 0.7683, 0.2415], ["C", "2a", 0.4071, 0.6407, 0.7221], ["C", "2a", 0.4315, 0.5655, 0.852], ["C", "2a", 0.3243, 0.9856, 0.9077], ["C", "2a", 0.3845, 0.9148, 0.4714], ["C", "2a", 0.3507, 0.0622, 0.0188], ["C", "2a", 0.4835, 0.4127, 0.0736], ["C", "2a", 0.4307, 0.3402, 0.5056], ["C", "2a", 0.4477, 0.2666, 0.6215], ["H", "2a", 0.0237, 0.7028, 0.7374], ["H", "2a", 0.1719, 0.5636, 0.1469], ["H", "2a", 0.2072, 0.5392, 0.36], ["H", "2a", 0.0378, 0.1231, 0.7364], ["H", "2a", 0.0999, 0.7065, 0.5414], ["H", "2a", 0.2025, 0.1191, 0.008], ["H", "2a", 0.2713, 0.3394, 0.3979], ["H", "2a", 0.3049, 0.2076, 0.6027], ["H", "2a", 0.3357, 0.7133, 0.1481], ["H", "2a", 0.3929, 0.9722, 0.5597], ["H", "2a", 0.5144, 0.7061, 0.7696], ["H", "2a", 0.5064, 0.353, 0.1588], ["H", "2a", 0.5086, 0.6135, 0.6268], ["O", "2a", 0.0779, 0.2726, 1.0257], ["O", "2a", 0.1167, 0.9771, 0.7799], ["N", "2a", 0.0496, 0.0759, 0.3927]], "relaxed_in": "r²SCAN+rVV10", "starting_structure": "a measured one from the Crystallography Open Database"}, "ground_state": {"method": "r²SCAN+rVV10", "program": "dft", "energy_above_hull_meV_per_atom": 200, "magnetic_order": "none"}, "notes_on_the_results": {"notes": ["Holes, whose edge lies at the zone-boundary point k = (0, 0, 0.5): 19.2 mₑ at 2° from a, 48.4 along b and 190 at 2° from the normal to the ab plane, with a harmonic mean of 38.5. Their density-of-states mass, with all bands and valleys, is 18.0 mₑ. At the edge's own wavevector, the next band lies 0.04 eV lower. Among the states within 0.1 eV of the edge, that vertical distance falls to zero.", "The remaining notes are on the crystal's structure and ground state.", "The crystal's relaxation moved far from the starting structure.", "Its volume ends 8% smaller and its cell's c ends 7% shorter than in the measured structure from which it began. The calculation leaves out thermal and zero-point expansion."], "on_the_method": {"known_error": "We have no test on crystals of molecules or on bands as narrow as its holes', whose masses depend strongly on the functional, and whose real carriers often hop as small polarons."}}, "run_times": {"this_property": ["r²SCAN+rVV10 single point with band energies, 6 runs (66 atoms, 20 k-points): from 13 s (bands at 39 k-points) to 4.1 min (bands at 320 k-points) on 16 vCPUs, summing to 7.9 min.", "BoltzTraP2, band interpolation and Boltzmann transport (66 atoms, 6 bands, 197 irreducible k-points): 3 s on 4 vCPUs (Intel Xeon).", "Together these used 2.1 vCPU-hours."]}}